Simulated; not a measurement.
{"formula": "AgCuInF6", "space_group": "C2/c", "property": "electric field gradients and quadrupole couplings", "method": {"name": "r²SCAN+U (U = 3 eV on Cu)", "program": "dft", "known_error": "In our tests on 74 crystals, none a known magnet or with a U, 83 quadrupole couplings lay typically 10% from the measured ones, but small ones can be far off, and in four salts with nearly degenerate d orbitals Fe's Mössbauer splittings were mostly 1.6 to 3 times too large."}, "notes": ["The gradients are for atoms at rest. Vzz is the tensor's principal value of largest size. A coupling is the size of eQVzz/h, for the isotope's tabulated quadrupole moment Q (Stone, IAEA, INDC(NDS)-0833, 2021). A site's number counts its element's sites in the structure's order.", "Spin–orbit coupling is left out, which can move the gradients at and beside In. In our tests it moved some heavy elements' by next to nothing, and Bi's in Bi₂Se₃ by over half.", "The gradients are those of the magnetic state, whose order, uneven filling of the orbitals or slight distortion can give a site a gradient or an asymmetry that the structure's symmetry forbids. Where it makes a site's atoms differ, the largest is given. An NQR line leaves out the hyperfine field of that order, which would split it.", "The remaining notes are on the crystal's structure and ground state.", "In our tests on five chlorides and bromides, the gap in r²SCAN with a U was up to 1.5 eV too narrow. We have tested no fluoride, whose gap may be several eV too narrow.", "r²SCAN+U can choose the wrong magnetic order, or give one to a crystal that really has none.", "Where Cu is beyond divalent, the gap and the moments can be false: r²SCAN with a U gave both to LaCuO₃, whose films are paramagnetic metals (Wang et al., arXiv:2504.07369, 2025).", "With a U, an order of the d orbitals can distort a crystal far more than it really does."], "caution": "The crystal's structure or ground state is in some doubt; see the notes after the results.", "values": {"sites": {"Ag": {"Vzz_1e21_V_per_m2": 3.42, "asymmetry": 0.18}, "Cu": {"Vzz_1e21_V_per_m2": 29.0, "asymmetry": 0.05, "Vzz_axis": "towards a neighbouring F", "isotope": "63Cu", "quadrupole_coupling_size_MHz": 154, "highest_NQR_line_MHz": 77.3}, "In": {"Vzz_1e21_V_per_m2": 5.77, "asymmetry": 0.39, "isotope": "115In", "quadrupole_coupling_size_MHz": 108, "highest_NQR_line_MHz": 17.7}, "F1": {"Vzz_1e21_V_per_m2": -7.55, "asymmetry": 0.62}, "F2": {"Vzz_1e21_V_per_m2": -7.42, "asymmetry": 0.63}, "F3": {"Vzz_1e21_V_per_m2": -8.72, "asymmetry": 0.61}}}, "structure": {"cell": {"a": 5.39, "b": 9.693, "c": 10.038, "beta": 90.73}, "sites": [["Ag", "4a", 0, 0, 0], ["Cu", "4e", 0, 0.3314, 0.25], ["In", "4e", 0, 0.6627, 0.25], ["F", "8f", 0.1371, 0.4992, 0.14], ["F", "8f", 0.1797, 0.1831, 0.1356], ["F", "8f", 0.2, 0.1815, 0.6481]], "relaxed_in": "r²SCAN+U (U = 3 eV on Cu)", "starting_structure": "a calculated one from the Alexandria database"}, "ground_state": {"method": "r²SCAN+U", "program": "dft", "energy_above_hull_meV_per_atom": 47, "magnetic_order": "antiferromagnetic", "kind_of_order_is_decided_in_this_method": false}, "notes_on_the_results": {"notes": ["By Löwdin's projections, Cu's d orbitals hold 9.15 electrons, and dxy + dx²−y² − (dxz + dyz)/2 − dz² is +0.80, with z along the axis of Vzz. These counts move charge from anions to cations, so they compare only between sites with like neighbours, and to about 0.03 electron. A positive imbalance makes Vzz more positive, but uneven p orbitals, which aren't counted, often outweigh it.", "The remaining notes are on the crystal's structure and ground state.", "The crystal's relaxation began in space group P-31c with 18 atoms in the primitive cell, and didn't keep that symmetry.", "The magnetic order is undecided, since the lowest states are too close to rank with confidence.", "The gap depends on the order: in r²SCAN+U and on the same k-points, another state, with a net moment of 1.0 μB per formula unit, has a gap that is 0.09 eV narrower.", "The electrons with a U may settle in several states, and this is the lowest that a search found in this cell."]}, "run_times": {"this_property": ["r²SCAN+U single point with electric field gradients (18 atoms, 160 k-points, spin-polarised): 53 s on 16 vCPUs (AMD EPYC).", "r²SCAN+U single point (18 atoms, 160 k-points, spin-polarised): 1.7 min on 16 vCPUs (AMD EPYC).", "Together these used 41 vCPU-minutes."]}}